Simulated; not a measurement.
{"formula": "Hf2CoGa", "space_group": "P2_1/m", "property": "magnetocrystalline anisotropy and orbital moments", "method": {"name": "r²SCAN with spin–orbit coupling, in the projected form, by second variation, summed by tetrahedra", "program": "dft", "known_error": "On 20 ferromagnetic metals in our tests, given their measured structures and orders, it had the measured easy direction for 16 and the anisotropy constant within a factor of two for 10, but another order can reverse its sign. r²SCAN has no unique form for spins that can tilt. On 60 random magnets with small cells, in the DFT code but with smearing, older PAW data and coarser k-meshes, the spin–orbit part in its multicollinear form, which we trust less, differed from the projected form's by a median of 21%, and had the other sign for 6. In the projected form, second variation came within 10% of self-consistent runs for 56 of the 58 of those that had both."}, "notes": ["With so heavy an element, second variation can be a third off a self-consistent result.", "The anisotropy is for 0 K, and includes the dipolar energy. We haven't tested the orbital moments against measurements.", "An element's sites are numbered as they come in the structure.", "The remaining notes are on the crystal's structure and ground state.", "r²SCAN puts the magnetic metals Cr, Fe and Co too low in energy beside many of their compounds, so one that has been made can seem unstable, most of all where that element is among its competing phases."], "caution": "The crystal's structure or ground state is in some doubt; see the notes after the results.", "structure": {"cell": {"a": 5.389, "b": 4.024, "c": 6.818, "beta": 110.62}, "sites": [["Hf", "2e", 0.1909, 0.25, 0.4363], ["Hf", "2e", 0.2276, 0.25, 0.9125], ["Co", "2e", 0.6549, 0.25, 0.2938], ["Ga", "2e", 0.6661, 0.25, 0.7835]], "relaxed_in": "r²SCAN", "starting_structure": "a guess, made by putting other elements into a known structure and scaling its cell"}, "values": {"anisotropy_constant_MJ_per_m3": 0.21, "anisotropy_energy_meV_per_magnetic_atom": 0.089, "easy_axis": "[1 0 0.31]", "hard_axis": "[−0.05 0 1]", "direction_is_clear_of_the_k_point_error": true, "orbital_moments_μB": {"spins along [1 0 0.31]": {"Hf2": -0.013, "Co": 0.063}, "spins along b": {"Hf2": -0.004, "Co": 0.064}}}, "ground_state": {"method": "r²SCAN", "program": "dft", "energy_above_hull_meV_per_atom": 82, "magnetic_order": "antiferromagnetic"}, "notes_on_the_results": {"notes": ["In the calculated order, spins are parallel out to 4.02 Å, and opposed in all of the Co–Co pairs at 4.26 Å and in all at 4.29 Å. The real crystal's pattern can be another.", "Spin–orbit coupling is added to the collinear state by second variation. In r²SCAN the spin moments within atomic spheres are Hf2 ±0.05, Co ±0.98 μB.", "The easiest direction is [1 0 0.31]. Spins along b cost 0.089 meV per magnetic atom more, and along [−0.05 0 1], the hardest, 0.358. The barrier between the first two is K = 0.205 MJ/m³, to within about 0.047 from the k-points and how they are summed.", "In meV per magnetic atom, the energy along b less that along [1 0 0.31] is made of +0.078 from spin–orbit coupling in second variation with smearing, +0.011 from removing the smearing and +0.000 from the dipolar fields between the atoms (without a sample's shape). Half the change in each element's spin–orbit energy is Hf −0.006, Co +0.071, Ga +0.011. That splits what two elements cause together equally between them, and would add up to the first part if second order were exact.", "Orbital moments are means over a site's atoms, projected on orthogonalised (Löwdin) atomic orbitals, in second variation, and positive where parallel to the atom's spin.", "The dipolar part is summed over the spin density of the run without spin–orbit coupling. It leaves out each atom's field on itself, taking an atom to be all the points that lie nearest to it. With touching spheres as the atoms, it would be −0.001 meV per magnetic atom, in place of +0.000.", "In its projected form, r²SCAN sees the spin density only along the direction that is being tested, so a tilt of the spins away from that direction has no exchange field.", "The finest k-mesh has 7,776 points. The directions' energies are summed on it by tetrahedra, which have no smearing but converge more slowly with the k-mesh. The density, the spin and orbital moments and the elements' shares have a Gaussian smearing of 0.1 eV. The PAW data and the cutoff, of 561 eV, are the defaults of the DFT code.", "The remaining notes are on the crystal's structure and ground state.", "Only some starts reach its moments, and DFT often gives such a metal moments that the real one lacks, so this one's may not be real."]}, "run_times": {"this_property": ["r²SCAN single point (8 atoms, 288 k-points, spin-polarised): 2.2 min on 8 vCPUs (Intel Xeon).", "NumPy and SciPy, dipolar sum over the spin density: 5 s on 8 vCPUs (Intel Xeon).", "r²SCAN single point with force-theorem magnetic anisotropy, continued from the converged state, 2 runs (8 atoms, 288 k-points, spin-polarised): 16 min (2,304-point k-mesh for the non-self-consistent bands) and 45 min (7,776-point k-mesh for the non-self-consistent bands) on 8 vCPUs (Intel Xeon).", "Together these used 8.4 vCPU-hours."]}}